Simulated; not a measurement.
{"formula": "Ca2AuSn", "space_group": "Fm-3m", "property": "plasma frequency and Fermi velocity", "method": {"name": "r²SCAN", "program": "The DFT code and BoltzTraP2 26.3.1", "known_error": "In our tests on 28 metals, its plasma frequencies missed the measured ones by 13% in the median and were mostly too high, most of all in the magnets Fe and FeSn, at 1.7 and 2.6 times the measured."}, "notes": ["BoltzTraP2 interpolated the bands from 172 irreducible k-points. The sums over the Fermi surface are at 300 K, without spin–orbit coupling. The plasma frequency is Drude's, unscreened. All electrons are taken to have one mean free path λ, which isn't calculated. Correlations that make electrons heavier are left out."], "caution": "The crystal's structure or ground state is in some doubt; see the notes after the results.", "structure": {"cell": {"a": 7.45}, "sites": [["Ca", "8c", 0.25, 0.25, 0.25], ["Au", "4a", 0, 0, 0], ["Sn", "4b", 0.5, 0.5, 0.5]], "relaxed_in": "r²SCAN", "starting_structure": "a calculated one from the Alexandria database"}, "values": {"plasma_frequency_eV": 4.9, "rms_fermi_velocity_1e5_m_per_s": 7.53, "resistivity_times_mean_free_path_1e-16_ohm_m2": 16.2}, "ground_state": {"method": "r²SCAN", "program": "dft", "energy_above_hull_meV_per_atom": 50, "magnetic_order": "none"}, "notes_on_the_results": {"notes": ["On their own k-mesh, these sums have 0.42 states per eV and atom at the Fermi level.", "The remaining notes are on the crystal's structure and ground state.", "Another structure of this formula, one from Alexandria in space group P4/mmm, lies 14 meV per atom below the crystal."]}, "run_times": {"this_property": ["r²SCAN single point with band energies, 5 runs (4 atoms, 432 k-points): from 8 s (bands at 35 k-points) to 22 s (bands at 172 k-points) on 4 vCPUs (Intel Xeon), summing to 82 s.", "BoltzTraP2, band interpolation and Boltzmann transport, 3 runs (4 atoms, 3 bands): from 6 s (172 irreducible k-points) to 18 s (35 irreducible k-points) on 4 vCPUs (AMD EPYC), summing to 32 s.", "Together these used 7.6 vCPU-minutes."]}}